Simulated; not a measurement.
{"formula": "Co2TaSe3", "space_group": "P2_1/m", "property": "one free layer's structure and bands, and the energy to peel it off the crystal", "method": {"name": "r²SCAN+rVV10, with HSE06 for the gap that is marked so", "program": "dft", "known_error": "Layers with moments or a Hubbard U are all but untested against measurement, and in our tests of r²SCAN+rVV10 on others its exfoliation energies lay within the wide scatter of measurements for three crystals and 35% under the one measurement for a fourth, the gaps of 11 monolayers were on average a fifth narrower than tunnelling spectra give on a substrate (which itself narrows them), and the ionisation energies of three dichalcogenides were within 0.15 eV of the usual values on a substrate, so that with the narrow gaps their affinities came out 0.4 to 0.6 eV too large, while wide-gap BN's ionisation energy was 1.5 eV too small. Those tests were all without HSE06."}, "notes": ["The gap is called direct or indirect in the zone of the layer's magnetic cell.", "X lies along the layer's a, and Y along its b.", "The layer's other figures leave out spin–orbit coupling.", "The free layer keeps the order of spins that it has within the crystal, and no other was tried.", "The shortest contact between the crystal's layers is Se–Se.", "The layer was relaxed with about 14 Å of vacuum between its images, keeping its symmetry, and wasn't tested for distortions or unstable vibrations. Its cell is converged to about 0.3% by its stress, with any steps made between relaxations in fixed cells.", "The space group and the ground state are the bulk crystal's, as are the sizes of the errors in the later notes, though their warnings about the method hold for the layer too.", "The remaining notes are on the crystal's structure and ground state.", "r²SCAN+rVV10 can give a metal moments that are too large, or that the real one lacks, and can choose the wrong order.", "r²SCAN puts the magnetic metals Cr, Fe and Co too low in energy beside many of their compounds, so this crystal's energy above the hull may be too high."], "caution": "Some of these results are doubtful; see the notes after them.", "values": {"exfoliation_energy_meV_per_Å2": 22.5, "exfoliation_energy_meV_per_atom": 71, "layer_band_gap_eV": 0.11, "layer_gap_is_direct": true, "layer_valence_top_at": "Y", "layer_conduction_bottom_at": "Y", "layer_band_gap_hse06_eV": 0.24, "layer_band_gap_with_spin_orbit_eV": 0.1, "layer_ionisation_energy_eV": 4.59, "layer_electron_affinity_eV": 4.48, "layer_magnetic_order": "antiferromagnetic", "layer_thickness_between_outermost_nuclei_Å": 3.55, "layer_strain_when_freed_percent": 0.0, "layer_spacing_in_the_crystal_Å": 6.21, "shortest_contact_between_layers_Å": 3.65}, "structure": {"free_layer": {"layer_group_in_its_standard_setting": "p2_1/m11", "cell": {"a": 3.612, "b": 21.037, "gamma": 90.0}, "columns": ["element", "x", "y", "height_Å", "moment_within_its_sphere_μB"], "atoms": [["Co", 0.75, 0.4813, -0.709, -1.3], ["Co", 0.75, 0.9813, -0.709, 1.3], ["Co", 0.75, 0.2959, -0.141, 1.78], ["Co", 0.75, 0.7959, -0.141, -1.78], ["Co", 0.25, 0.2041, 0.141, -1.78], ["Co", 0.25, 0.7041, 0.141, 1.78], ["Co", 0.25, 0.0187, 0.709, 1.3], ["Co", 0.25, 0.5187, 0.709, -1.3], ["Ta", 0.75, 0.1015, -0.074, -0.13], ["Ta", 0.75, 0.6015, -0.074, 0.13], ["Ta", 0.25, 0.3985, 0.074, 0.13], ["Ta", 0.25, 0.8985, 0.074, -0.13], ["Se", 0.75, 0.3791, -1.773, -0.01], ["Se", 0.75, 0.8791, -1.773, 0.01], ["Se", 0.25, 0.0437, -1.674, 0.06], ["Se", 0.25, 0.5437, -1.674, -0.06], ["Se", 0.75, 0.1998, -1.5, -0.03], ["Se", 0.75, 0.6998, -1.5, 0.03], ["Se", 0.25, 0.3002, 1.5, 0.03], ["Se", 0.25, 0.8002, 1.5, -0.03], ["Se", 0.75, 0.4563, 1.674, -0.06], ["Se", 0.75, 0.9563, 1.674, 0.06], ["Se", 0.25, 0.1209, 1.773, 0.01], ["Se", 0.25, 0.6209, 1.773, -0.01]], "relaxed_in": "r²SCAN+rVV10"}, "bulk_crystal": {"cell": {"a": 6.977, "b": 3.612, "c": 9.619, "beta": 103.17}, "sites": [["Co", "2e", 0.0447, 0.25, 0.4283], ["Co", "2e", 0.6114, 0.25, 0.0843], ["Ta", "2e", 0.2066, 0.25, 0.7006], ["Se", "2e", 0.5637, 0.25, 0.8266], ["Se", "2e", 0.7252, 0.25, 0.4919], ["Se", "2e", 0.9617, 0.25, 0.171]], "relaxed_in": "r²SCAN+rVV10", "starting_structure": "a calculated one from the Alexandria database"}}, "ground_state": {"method": "r²SCAN+rVV10", "program": "dft", "energy_above_hull_meV_per_atom": 75, "magnetic_order": "antiferromagnetic", "kind_of_order_is_decided_in_this_method": false}, "notes_on_the_results": {"notes": ["Those differ slightly, which adds to the error of any difference between the runs, and can by itself fail a check.", "Where the edges lie is less sure than the gap, since other valleys may come close.", "In HSE06, by the DFT code, at the same positions and without spin–orbit coupling, the layer's gap is 0.24 eV. That is from a start with the d or f orbitals filled another way, which ends 3 meV per atom below the usual start, with no atom moved. The crystal's gap in HSE06 is 0.11 eV.", "In the DFT code's r²SCAN+rVV10, the layer's gap is 0.10 eV with spin–orbit coupling and 0.11 eV without. The gaps alone don't show whether it has inverted the bands. The edges weren't searched for, so the gap with it may be narrower. The run with the coupling was started with the spins along the layer's normal.", "The cell given is the layer's magnetic one, with 2 times the area of its chemical cell.", "r²SCAN can give a metal moments that the real one lacks, so the layer's may be false, and so may the gap that it has with them.", "The remaining notes are on the crystal's structure and ground state.", "The magnetic order is undecided, since the lowest states are too close to rank with confidence.", "Against the structure on which the magnetic orders were first compared, the lowest one's relaxation strains the crystal by up to 1.7% and shifts atoms by up to 0.15 Å.", "The ground state's bands, in r²SCAN+rVV10, touch or overlap only slightly, and that functional can close a real gap."]}, "run_times": {"this_property": ["r²SCAN+rVV10 single point, 11 runs (24 atoms, spin-polarised): from 38 s (18 k-points, cell with vacuum) to 6.2 min (495 k-points) on 16 vCPUs, summing to 38 min.", "r²SCAN+rVV10 relaxation in a fixed cell, 3 runs (24 atoms, 45 k-points, spin-polarised, cell with vacuum, 5 steps): 45 s to 2.2 min each on 16 vCPUs, summing to 4.4 min.", "r²SCAN+rVV10 single point with band energies, 7 runs (24 atoms, spin-polarised): from 24 s (18 k-points, bands at 10 k-points, cell with vacuum) to 4.1 min (18 k-points, bands at 46 k-points, cell with vacuum) on 16 vCPUs, summing to 8.9 min.", "HSE06 single point with band energies, 9 runs (24 atoms, spin-polarised): from 3.1 min (5 k-points, bands at 3 k-points, cell with vacuum) to 11 min (5 k-points, bands at 13 k-points, cell with vacuum) on 32 vCPUs (Intel Xeon), summing to 53 min.", "PBEsol+U single point, 15 runs (24 atoms, spin-polarised): from 18 s (6 k-points) to 3.6 min (4 k-points, cell with vacuum) on 4 vCPUs, summing to 19 min.", "PBEsol+U search for the lowest filling of the orbitals (24 atoms, 4 k-points, spin-polarised, cell with vacuum, light settings): 16 min on 16 vCPUs (Intel Xeon).", "PBEsol+U search for the lowest filling of the orbitals (24 atoms, 6 k-points, spin-polarised, light settings): 14 min on 4 vCPUs (Intel Xeon).", "PBEsol+U single point (24 atoms, 6 k-points, spin-polarised): 2.0 min on 4 vCPUs (Intel Xeon).", "r²SCAN+rVV10+SOC single point with band energies (24 atoms, 10 k-points, bands at 12 k-points): 4.6 min on 16 vCPUs (Intel Xeon).", "Together these used 50 vCPU-hours."]}}